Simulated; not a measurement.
{"formula": "VFeRuIr", "space_group": "Pmmm", "property": "orbital make-up of the electronic states", "method": {"name": "r²SCAN, with Löwdin's projections of the states", "program": "our DFT code", "known_error": "In our tests on 61 crystals, our DFT code and VASP agreed within 0.05 eV on a centre and 1 point on a share nine times in ten, but another choice of orbitals often changes a share by 10 to 60% of itself, and typically moves a centre by 0.1 eV, or by 0.3 for an early metal's d and 0.7 for a metal's p."}, "notes": ["Our DFT code projects the states on free atoms' orbitals, made orthogonal by Löwdin's method, and our own script averages over energy, so counts and shares are approximate.", "A shell's centre is the mean energy of the middle 80% of its filled states, over all its element's atoms, and its marks are the means around their 10% and 90% points. Its count includes its share of the bonds, so a formally empty shell has one too.", "Energies are from the Fermi level, and states are counted down to −12 eV, or −17 for V 3d. A shell may have gaps between its marks, so its centre is a mean and needn't be a level. Weight in a distant band can pull a mark far out, and the centre too.", "Densities of states are of both spins, and are converged to about 5%, except beside narrow peaks and in dips. Those at the Fermi level are averaged over about 0.1 eV, so beside a steep edge they take in its tail.", "The rest of the states lies in shells that aren't named, such as most elements' outer s, or in no orbital, as between the atoms. Most metals' empty p shells aren't projected on, so their neighbours' counts and shares take in part of that weight.", "These states are calculated without spin–orbit coupling, which would split Ir 5d.", "The remaining notes are on the crystal's structure and ground state.", "r²SCAN puts the magnetic metals Cr, Fe and Co too low in energy beside many of their compounds, so one that has been made can seem unstable, most of all where that element is among its competing phases.", "r²SCAN can give a metal moments that are too large, or that the real one lacks, and can choose the wrong order."], "structure": {"cell": {"a": 3.422, "b": 3.894, "c": 3.962}, "sites": [["V", "1a", 0, 0, 0], ["Fe", "1g", 0, 0.5, 0.5], ["Ru", "1f", 0.5, 0.5, 0], ["Ir", "1d", 0.5, 0, 0.5]], "relaxed_in": "r²SCAN", "starting_structure": "a calculated one from the Alexandria database"}, "values": {"filled_shells": {"V 3d": {"electrons_per_atom": 3.8, "centre_eV": -2.58, "lower_mark_eV": -5.3, "upper_mark_eV": -0.5}, "Fe 3d": {"electrons_per_atom": 6.5, "centre_eV": -3.2, "lower_mark_eV": -5.3, "upper_mark_eV": -0.8}, "Ru 4d": {"electrons_per_atom": 7.4, "centre_eV": -2.95, "lower_mark_eV": -5.4, "upper_mark_eV": -0.8}, "Ir 5d": {"electrons_per_atom": 8.0, "centre_eV": -3.63, "lower_mark_eV": -5.6, "upper_mark_eV": -1.1}}, "states_at_the_fermi_level_per_eV_per_atom": 0.65, "mean_states_per_eV_per_atom_in_ranges_from_the_fermi_level": {"−1.5 to 0 eV": 0.97, "−0.3 to 0 eV": 0.76, "0 to 0.3 eV": 0.66, "0 to 1.5 eV": 1.17}, "shares_at_the_fermi_level_percent": {"V 3d": 31, "Fe 3d": 25, "Ru 4d": 22, "Ir 5d": 14, "the rest": 9}, "states_at_the_fermi_level_per_eV_per_atom_of_its_element": {"V 3d": 0.8, "Fe 3d": 0.64, "Ru 4d": 0.58, "Ir 5d": 0.36}}, "ground_state": {"method": "r²SCAN", "program": "our DFT code", "energy_above_hull_meV_per_atom": 67, "magnetic_order": "antiferromagnetic"}, "notes_on_the_results": {"notes": ["Within 1.5 eV of the Fermi level the density of states, per eV and atom and averaged over about 0.1 eV, is highest (1.75) at the upper end of that range. Within 1.5 eV of the Fermi level it is lowest (0.65) at the Fermi level."]}, "run_times": {"this_property": ["Our DFT code, r²SCAN single point with density of states (8 atoms, 490 k-points, 2,736-point k-mesh for the density of states, spin-polarised): 54 s on 16 vCPUs (AMD EPYC)."]}}